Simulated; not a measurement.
{"formula": "In7AlP8", "space_group": "F-43m", "property": "surface energy and band edges", "of": {"face": "(1 1 1)", "terminations": ["half a plane of P, with In3Al at 2.41 Å beneath it as cut", "half a plane of P, with 3 P at 0.11 Å beneath it as cut"]}, "method": {"name": "r²SCAN+rVV10 on a slab", "program": "dft"}, "notes": ["The cut leaves half of one plane on each side, and a face that ends in a whole plane can have very different values.", "The cut breaks 7.6 In–P (2.53 to 2.56 Å) and 0.8 Al–P (2.41 Å) bonds per nm², for the two new faces together.", "The slab's two sides differ, so its energy and stress are their means, and any pair of numbers is in the order of the terminations.", "The slab is bare and stoichiometric. A learned potential (PET-OMat) chose its cut.", "The remaining notes are on the crystal's structure and ground state.", "The gap in r²SCAN+rVV10 is typically 20 to 30% too narrow, by our tests."], "caution": "Some of these results are doubtful; see the notes after them.", "structure": {"cell": {"a": 11.663}, "sites": [["In", "4a", 0, 0, 0], ["In", "24g", 0.0006, 0.25, 0.25], ["Al", "4b", 0.5, 0.5, 0.5], ["P", "16e", 0.3806, 0.3806, 0.3806], ["P", "16e", 0.875, 0.875, 0.875]], "relaxed_in": "r²SCAN+rVV10", "starting_structure": "an ordered model of a disordered alloy, made by putting other elements into a structure from the Materials Project or the Crystallography Open Database and relaxing it with the learned potential PET-OMat", "slab": {"atoms": 96, "thickness_A": 20.2, "surface_cell": {"a": 8.25, "b": 14.28, "gamma": 90.0}}}, "values": {"mean_surface_energy_J_per_m2": null, "ionisation_energy_eV": null, "electron_affinity_eV": null}, "ground_state": {"method": "r²SCAN+rVV10", "program": "dft", "energy_above_hull_meV_per_atom": 9, "magnetic_order": "none"}, "notes_on_the_results": {"notes": ["As cut, the slab has an electric field inside, from a polar cut or from charge that passes between its sides, and it wasn't relaxed. Another termination of this face needn't have one. Such a field tilts a slab's levels, and makes its energy depend on its thickness. So its figures are unreliable, and none is given as a value."], "on_the_method": {"known_error": "None applies, since it gives no value."}}, "run_times": {"this_property": ["The learned potential PET-OMat, first guess at the structure, which DFT may not use (16 atoms): 8 s on 4 vCPUs (Intel Xeon).", "The learned potential PET-OMat, screening and relaxations of candidate slabs, 4 runs (at most 128 atoms): from 1.9 min (1 face) to 6.1 min (7 faces) on 16 vCPUs, summing to 13 min.", "r²SCAN+rVV10 single point, 21 runs: from 13 s (48 atoms, 9 k-points, cell with vacuum) to 12 min (160 atoms, 16 k-points, cell with vacuum) on 16 vCPUs (AMD EPYC), summing to 49 min.", "r²SCAN+rVV10 single point, 6 runs: from 13 s (16 atoms, 36 k-points) to 31 s (32 atoms, 24 k-points) on 4 vCPUs (AMD EPYC), summing to 2.2 min.", "r²SCAN+rVV10 relaxation in a fixed cell, 4 runs (4 k-points, cell with vacuum): from 14 s (32 atoms, 5 steps) to 47 s (80 atoms, 4 steps) on 16 vCPUs (AMD EPYC), summing to 1.8 min.", "r²SCAN+rVV10 single point with band energies, 2 runs (cell with vacuum): 27 s (48 atoms, 9 k-points, bands at 11 k-points) and 1.8 min (80 atoms, 6 k-points, bands at 14 k-points) on 16 vCPUs (AMD EPYC).", "r²SCAN+rVV10 single point with band energies, 2 runs (16 atoms, bands at 1 k-point): 7 s (16 k-points) and 8 s (4×4×4 k-mesh) on 4 vCPUs (AMD EPYC).", "HSE06 single point (16 atoms, 4×4×4 k-mesh): 32 s on 16 vCPUs (AMD EPYC).", "HSE06 single point, 2 runs (4 k-points, cell with vacuum): 6.0 min (32 atoms) and 19 min (48 atoms) on 16 vCPUs (AMD EPYC).", "Together these used 24 vCPU-hours.", "These runs were for 7 cuts of its faces together."]}}